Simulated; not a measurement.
{"formula": "Li5NbO5", "space_group": "C2/m", "property": "large polarons", "method": {"name": "r²SCAN, by Fröhlich's model and Feynman's solution of it, from the band masses, the Born charges and the vibrations at Γ", "program": "dft", "known_error": "In our tests on six simple semiconductors and halides, the electrons' coupling lay within 20% of the value that follows from measurements in five (listed by Devreese, arXiv:cond-mat/0004497) and was half of it in CuCl (whose measured phonon we took from memory), and holes, edges of d or f bands and compounds of Pb, Bi or Po weren't tested."}, "notes": ["Masses are in electron masses, at the polar phonons' energy from each band edge, and α is the Fröhlich coupling. The model leaves out short-range forces, which can trap a carrier whatever its α.", "Here k is in the reciprocal vectors of the cell that is given.", "The remaining notes are on the crystal's structure and ground state.", "In a wide-gap oxide of Ti, V, Nb, Ta, Mo or W, the gap in r²SCAN is typically 0 to 15% below the measured edge of absorption, by our tests."], "caution": "Some of these results are doubtful; see the notes after them.", "values": {"electron_frohlich_coupling": null, "electron_polaron_binding_meV": null, "electron_polaron_mass_m_e": null, "hole_frohlich_coupling": null, "hole_polaron_binding_meV": null, "hole_polaron_mass_m_e": null, "mean_longitudinal_polar_phonon_meV": 55}, "structure": {"cell": {"a": 9.673, "b": 4.01, "c": 5.788, "beta": 108.77}, "sites": [["Li", "2a", 0, 0, 0], ["Li", "4i", 0.2875, 0, 0.1555], ["Li", "4i", 0.3091, 0, 0.6384], ["Nb", "2c", 0, 0, 0.5], ["O", "2d", 0, 0.5, 0.5], ["O", "4i", 0.1462, 0, 0.3263], ["O", "4i", 0.1576, 0, 0.8179]], "relaxed_in": "r²SCAN", "starting_structure": "a calculated one from the Materials Project"}, "ground_state": {"method": "r²SCAN", "program": "dft", "energy_above_hull_meV_per_atom": 10, "magnetic_order": "none"}, "notes_on_the_results": {"notes": ["ε∞ is 3.60 and ε₀ is too large to be sure of, and 1/ε∞ − 1/ε₀, as a mean over directions, is 0.272. The longitudinal polar modes that screen most lie between 12 and 101 meV. One mean stands for them only roughly.", "Electrons, at Γ: the conductivity mass is 1.1, and α uses ⟨√m⟩² = 1.3. Summed over the polar modes, α is 5.59, and with a mean phonon of 53 meV the length √(ħ/2mω) is 7.5 Å. The polaron is bound by 326 meV, and its mass is 12. With the band's anisotropy, the coupling is taken to add to the polaron's mass as α = 6.64 would in a round band. By direction and band, the masses run from about 0.57 to 4.9 or more, so one mass stands for them only roughly. The polaron's binding and mass are unsure, since so strongly coupled a carrier may well trap itself and hop, which a large polaron's model doesn't describe. None of these numbers for the electrons counts as a value, since in r²SCAN another valley at the zone-boundary point k = (1, 0, −0.5), or a flat stretch of the band, lies within 0.05 eV of their edge, and the model leaves that out.", "Holes, at a point near k = (0, 0.56, 0): the conductivity mass is 1.7, and α uses ⟨√m⟩² = 2.3. Summed over the polar modes, α is 7.41, and with a mean phonon of 53 meV the length √(ħ/2mω) is 5.6 Å. The polaron is bound by 466 meV, and its mass is 86. With the band's anisotropy, the coupling is taken to add to the polaron's mass as α = 8.63 would in a round band. By direction and band, the masses run from about 1.3 to 20 or more, so one mass stands for them only roughly. The polaron's binding and mass are unsure, since so strongly coupled a carrier may well trap itself and hop, which a large polaron's model doesn't describe. None of these numbers for the holes counts as a value, since in r²SCAN another valley at a point near k = (0, 0.43, 0.5), or a flat stretch of the band, lies within 0.05 eV of their edge, and the model leaves that out.", "The lowest vibration at Γ, at 11 cm⁻¹, is too near zero to tell whether the crystal would distort.", "The remaining notes are on the crystal's structure and ground state.", "Learned potentials relaxed some other structures of this formula and put them higher, and DFT didn't calculate them, so one may still be lower."]}, "run_times": {"this_property": ["r²SCAN DFPT Γ-point phonons, permittivity and Born charges with their ground state (11 atoms, 100 k-points, further k-points of its own for the field's response): 17 s on 16 vCPUs (AMD EPYC).", "r²SCAN single point with band energies, 7 runs (11 atoms, 100 k-points): from 4 s (bands at 15 k-points) to 9 s (bands at 105 k-points) on 4 vCPUs (AMD EPYC), summing to 41 s.", "r²SCAN single point with band energies (11 atoms, 100 k-points, bands at 196 k-points): 7 s on 16 vCPUs (AMD EPYC).", "Together these used 9.1 vCPU-minutes."]}}